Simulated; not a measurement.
{"series": "Co(tmeda)(CH3)Cl* (tmeda is tetramethylethylenediamine, C6H16N2), on the clean faces of conductors", "what_changes": "the face", "about": "These values are gathered from the members' own records, and the series may have further members that aren't given here. A pair of members is compared in the methods that have both. The methods disagree on it if two put it in opposite orders, each by more than any stated margin, and it's otherwise too close to tell if one is within that margin. Signs are counted likewise. A percentage is null where the mean size is within the margin. Agreement between methods doesn't show that they're right.", "quantities": [{"quantity": "the energy of Co(solid) + 7 CH4(g) + 2 NH3(g) + HCl(g) → Co(tmeda)(CH3)Cl* + 8 H2(g), in eV", "methods_and_checks": ["Plane-wave PAW DFT. rev-vdW-DF2 made the structures and vibrations, from starts that learned potentials proposed, and r²SCAN+rVV10, optB88-vdW and RPBE are single points on those structures. optB88-vdW is close kin to rev-vdW-DF2, so their agreement shows little, and RPBE has no dispersion, so it binds large fragments too weakly. A star marks what is adsorbed. Each fragment is alone in its cell on a clean face, where a film that grows is crowded and rough. Energies are electronic, with no zero-point energy unless they say so. Against 9 binding energies of H, O and small molecules on Ru, Rh and Ir, derived from measurements, the mean absolute error was 0.33 eV (29% of the mean size) in rev-vdW-DF2, 0.49 (43%) in r²SCAN+rVV10, 0.33 (29%) in optB88-vdW and 0.29 (25%) in RPBE. In rev-vdW-DF2, all of them were too strong. RPBE's error is mostly that of NH₃ and two alkanes, which it binds too weakly or not at all. In rev-vdW-DF2, 7 differences between them of over 0.2 eV (0.61 on average) were 25% off, and 100% had the right sign. So rev-vdW-DF2 missed our pass mark (0.2 eV and 25%, with differences under 50% off and 85% right in sign). Trends between faces are barely tested. No measured case had a halogen, a precursor or a large ligand, or was on Mo or a compound. In all 26 whole reactions that were checked against tabulated enthalpies (of metal halides, carbonyls and RuO₄), all four methods put the way from the gaseous precursor to the film too far uphill, by a mean 1.6 to 1.9 eV a molecule (47% to 57% of the mean size). Their spread doesn't show this error, and how it's shared among the steps is unknown."], "members": [{"member": "Co(0001)", "note": "In DFT 1 of its 5 starts didn't stay whole, and the lowest of those became Co(tmeda)* + CH3* + Cl*, so this minimum may be a high and short-lived one, whose energy is no guide to how strongly the face binds it.", "rev-vdW-DF2": 4.36, "r²SCAN+rVV10": 4.34, "optB88-vdW": 4.1, "RPBE": 8.57}, {"member": "CoAl(110)", "note": "It has a moment, but r²SCAN+rVV10 would make the whole slab a magnet. So that method ran without spin, and its energy includes rev-vdW-DF2's change with spin, of -0.05 eV. The solid metal has r²SCAN+rVV10's own change with spin, which is larger than rev-vdW-DF2's. So no energy against it is given in that method where the surface takes rev-vdW-DF2's. In DFT 1 of its 4 starts didn't stay whole, and the lowest of those became Co(tmeda)Cl* + CH3*, so this minimum may be a high and short-lived one, whose energy is no guide to how strongly the face binds it.", "rev-vdW-DF2": 4.61, "optB88-vdW": 4.52, "RPBE": 8.46}], "agreement": {"margin": 0.05, "all methods but RPBE": {"on_each_member's_sign": {"agree": 2, "disagree": 0}, "on_each_pair's_order": {"agree": 1, "disagree": 0}}, "all methods": {"on_each_member's_sign": {"agree": 2, "disagree": 0}, "on_each_pair's_order": {"agree": 0, "disagree": 1}}, "optB88-vdW against rev-vdW-DF2": {"on_each_member's_sign": {"agree": 2, "disagree": 0}, "on_each_pair's_order": {"agree": 1, "disagree": 0}, "mean_difference": -0.175, "mean_absolute_difference_as_percent_of_the_mean_size": 3.9, "mean_absolute_difference_in_changes_between_members_as_percent_of_their_mean_size": 68.0}, "RPBE against rev-vdW-DF2": {"on_each_member's_sign": {"agree": 2, "disagree": 0}, "on_each_pair's_order": {"agree": 0, "disagree": 1}, "mean_difference": 4.03, "mean_absolute_difference_as_percent_of_the_mean_size": 89.9, "mean_absolute_difference_in_changes_between_members_as_percent_of_their_mean_size": 144.0}}}]}